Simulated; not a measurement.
{"step": "Mo((CH3)3CN)2(N(CH3)2)2* + H* → Mo((CH3)3CN)2(N(CH3)2)* + HN(CH3)2*", "face": "Mo(321)", "about": "Part of a network of reactions for the thermal atomic layer deposition of Mo on itself. The slab was cut from the crystal at rev-vdW-DF2's lattice (a = 3.149 Å), and is 8.2 Å thick, with its lowest 45% of atoms held. It has narrow (110) terraces, between close-packed steps. In rev-vdW-DF2's tests of this slab with Cl, CO and an adatom, a finer k-mesh than the energies' moved an energy of adsorption by up to 0.02 eV (0.9%), a wider cell (where the site was the same) by 0.010 eV (0.5%), and more held layers by 0.007 eV (0.4%), where the percentages are of those energies' mean size.", "method": "Plane-wave PAW DFT in our DFT code. rev-vdW-DF2 made the structures and vibrations, from starts that learned potentials proposed, and r²SCAN+rVV10, optB88-vdW and RPBE are single points on those structures. optB88-vdW is close kin to rev-vdW-DF2, so their agreement shows little, and RPBE has no dispersion, so it binds large fragments too weakly. A star marks what is adsorbed. Each fragment is alone in its cell on a clean face, where a film that grows is crowded and rough. Energies are electronic, with no zero-point energy unless they say so. The slab is Mo99, with its lowest 45 atoms held, in a cell of 1.67 nm² by 27.5 Å, with a dipole correction. Its k-mesh is 2×2 shifted for structures and 2×2 shifted for energies, which are extrapolated from a Gaussian smearing of 0.2 eV. Each energy had a search for lower electronic states. rev-vdW-DF2's also tested for a magnet, and the other methods have spin only where it found one. Wavenumbers are with the slab held still, so by the reduced mass the stretch of a bond to one of its atoms is too low, by up to about half where that atom is much the lighter. Reactants and products are each at their lowest found, and apart, from runs that aren't among those timed here. For a metal complex that any cycle doses, a whole silane, H2, O2, O3 and N2O, that is only among the forms in which it lands from the gas. Atoms count as bonded within 1.22 times the sum of their covalent radii plus 0.1 Å, and hollows of different stacking aren't told apart.", "search": "The learned potential PET-MAD began 36 scans and 80 guesses with the bonds half made, and refined the lowest. Another learned potential climbed from 32 copies of the lowest tops. A second search began from a low pose of Mo((CH3)3CN)2(N(CH3)2)2* that DFT had relaxed. DFT tried 4 of the lowest paths, and a lower one may exist. Moves between sites and conformers are taken to be faster than the step. One calculator jumped between all these structures, which is the likely cause of any warning on its trajectory's energy.", "known_errors": ["Against 15 barriers of small molecules on Ru, Rh, Ir and NiAl, derived from measurements (three are those of functionals that match molecular beams, one of them RPBE), the mean absolute error was 0.41 eV (46% of the mean size) in rev-vdW-DF2, 0.50 (55%) in r²SCAN+rVV10, 0.35 (39%) in optB88-vdW and 0.16 (18%) in RPBE. On average rev-vdW-DF2 put the 7 from the gas 0.56 eV (77%) too low, the 5 splittings on the surface 0.29 eV (31%) too low and the 3 recombinations 0.28 eV (22%) too high. In rev-vdW-DF2, 29 differences between them of over 0.2 eV (0.87 on average) were 58% off, and 86% had the right sign. So rev-vdW-DF2 missed our pass mark (0.2 eV and 25%, with differences under 50% off and 85% right in sign). RPBE met it. Trends between faces are barely tested. No measured case had a halogen, a precursor or a large ligand, or was on Mo or a silicide.", "In all 26 whole reactions that were checked against tabulated enthalpies (of metal halides, carbonyls and RuO₄), all four methods put the way from the gaseous precursor to the film too far uphill, by a mean 1.6 to 1.9 eV a molecule (47% to 57% of the mean size). Their spread doesn't show this error, and how it's shared among the steps is unknown.", "A random 162 steps were searched again on PET-MAD alone, about three times as hard and from another seed. In rev-vdW-DF2 its top was over 0.1 eV lower (about 14% of a typical barrier) in 24, and that much higher in 11. Only 10 of the lower ones were converged saddles that lead to the products, and those were at most 0.5 eV lower.", "As a test of the program alone, VASP made r²SCAN+rVV10 single points on the same structures for 1099 steps of smaller fragments without spin. Its barriers differed from our DFT code's by a mean 0.004 eV (0.6% of their mean size), and by at most 0.03."], "outcome": "On the lowest proposed path DFT couldn't converge this step's saddle, so the barrier is only an estimate, which may be too high or too low. The top is no stationary point: DFT relaxed it with its reacting coordinates held where PET-MAD's path was highest, and with springs on any other bond within the adsorbate that was about to part. ", "reaction_energy_eV": {"rev-vdW-DF2": -0.99, "r²SCAN+rVV10": -0.92, "optB88-vdW": -0.99, "RPBE": -1.62, "range": "0.70 eV, 62% of their mean size (0.07 eV without RPBE)", "signs": "agree"}, "in_rev-vdW-DF2": {"apart": {"Mo((CH3)3CN)2(N(CH3)2)2*": "Mo to 5 Mo; N to 1 Mo (×4); C to 1 Mo; H to 1 Mo", "H*": "H to 2 Mo", "Mo((CH3)3CN)2(N(CH3)2)*": "Mo to 6 Mo; N to 1 Mo (×2); N to 2 Mo", "HN(CH3)2*": "N to 1 Mo"}, "at_the_top": {"bonds_to_the_slab_Å": {"Mo1–Mo(s)": [2.61, 2.82, 2.82, 2.92, 3.09], "N15–Mo(s)": [2.06], "N29–Mo(s)": [2.04, 2.28], "N34–Mo(s)": [2.21, 2.29], "N43–Mo(s)": [2.23], "H48–Mo(s)": [1.79, 1.88]}, "own_bonds_Å": {"C2–C6": 1.53, "C6–C7": 1.53, "C6–C11": 1.54, "Mo1–N15": 1.92, "C6–N15": 1.48, "C16–C20": 1.53, "C20–C21": 1.55, "C20–C25": 1.53, "Mo1–N29": 2.09, "C20–N29": 1.51, "C30–N34": 1.48, "N34–C35": 1.49, "Mo1–N43": 2.18, "C39–N43": 1.47, "N43–C44": 1.47}, "bader_charge_e": -2.0, "bader_charges_e": {"Mo1": 1.09, "C2": -0.03, "C6": 0.36, "C7": 0.01, "C11": 0.02, "N15": -1.12, "C16": 0.02, "C20": 0.33, "C21": -0.04, "C25": 0.02, "N29": -1.22, "C30": 0.29, "N34": -1.02, "C35": 0.26, "C39": 0.28, "N43": -1.09, "C44": 0.29}, "work_function_eV": {"clean": 4.46, "with_it": 3.32}, "d_band_centre_of_the_bonded_atoms_when_clean_eV": -0.18, "largest_move_of_a_slab_atom_Å": 0.39, "wavenumbers_cm-1": "86i 37 63 64 71 87 93 106 117 126 140 148 153 167 171 179 195 202 209 224 235 239 242 252 253 267 272 285 288 298 305 326 329 340 369 372 379 392 401 411 430 469 471 489 499 506 507 554 569 573 751 776 846 847 874 877 896 902 905 910 922 930 942 962 977 991 1001 1006 1009 1047 1055 1064 1094 1099 1109 1134 1137 1161 1174 1183 1184 1188 1206 1285 1303 1318 1337 1352 1353 1357 1361 1381 1383 1385 1386 1395 1398 1405 1409 1410 1416 1420 1422 1425 1429 1431 1433 1436 1440 1442 1446 1455 1456 1465 2672 2731 2782 2792 2812 2828 2863 2868 2873 2900 2908 2916 2921 2935 2937 2938 2941 2957 2968 2971 2986 2990 2999 3006 3028 3029 3032 3034 3036 3050"}}, "notes": ["Whatever has over nine atoms other than H is in a wider cell than the rest. Each energy is taken against its own cell's clean slab."], "run_times": ["a search for a fragment's poses with the learned potential PET-MAD (146 atoms): 4,624 s on 16 vCPUs (Intel Xeon).", "a search for a step's saddles with the learned potential PET-MAD, 2 runs (147 atoms): 4,290 to 11,012 s each on 16 vCPUs (Intel Xeon, Intel Xeon 6975P-C).", "rev-vdW-DF2 search for a saddle and its ends in our DFT code, with the learned potential PET-MAD choosing the steps, 2 runs (147 atoms): 3,515 to 8,393 s each on 16 vCPUs (AMD EPYC, Intel Xeon 6975P-C).", "rev-vdW-DF2 relaxation of a slab in our DFT code (99 atoms): 82 s on 16 vCPUs (AMD EPYC).", "rev-vdW-DF2 single point on a slab in our DFT code, with a search for lower electronic states, 3 runs (99 to 147 atoms): 55 to 1,972 s each on 16 vCPUs (AMD EPYC, AMD EPYC 9755).", "r²SCAN+rVV10 single point on a slab in our DFT code, with a search for lower electronic states, 2 runs (99 to 147 atoms): 239 to 1,399 s each on 16 vCPUs (AMD EPYC, AMD EPYC 9755).", "optB88-vdW single point on a slab in our DFT code, with a search for lower electronic states, 2 runs (99 to 147 atoms): 105 to 198 s each on 16 vCPUs (AMD EPYC, AMD EPYC 9755).", "RPBE single point on a slab in our DFT code, with a search for lower electronic states, 2 runs (99 to 147 atoms): 40 to 148 s each on 16 vCPUs (AMD EPYC, AMD EPYC 9755).", "searches for saddles and their ends with a learned potential, and not DFT (147 atoms): 34 s on one shared H100.", "rev-vdW-DF2 relaxation of a held top in our DFT code, with the learned potential PET-MAD choosing the steps (147 atoms): 286 s on 16 vCPUs (AMD EPYC).", "rev-vdW-DF2 force constants of an adsorbate by finite differences in our DFT code, 8 runs (147 atoms): 1,862 to 4,538 s each on 16 vCPUs (AMD EPYC 9755, Intel Xeon 6975P-C)."]}